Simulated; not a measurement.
{"formula": "LaBiCu2O2Se2", "space_group": "P4mm", "property": "electronic permittivity and Born charges", "method": {"name": "HSE06 perturbation theory, with the ions held, on the structure from r²SCAN", "program": "dft", "known_error": "In our tests of HSE06 on 19 crystals without moments, the electronic permittivity was typically 2% from the measured one, and at worst 35% too low."}, "notes": ["The structure's stability wasn't tested in HSE06.", "The remaining notes are on the crystal's structure and ground state.", "r²SCAN binds monovalent Cu in oxides too weakly against divalent Cu and the metal, by about 0.1 eV for each Cu atom in our test against measurement. So it makes Cu₂O unstable against CuO and Cu, though the real one is stable.", "The ground state's two gaps alone don't show whether spin–orbit coupling has inverted the bands.", "r²SCAN puts Cu's and Ag's filled d levels too high, so such a compound's gap is typically 0.6 to 1.1 eV too narrow, and can close.", "With spin–orbit coupling a gap in r²SCAN is usually too narrow, unless the bands are inverted, so it needn't be nearer the real one than the gap without."], "caution": "Some of these results are doubtful; see the notes after them.", "structure": {"cell": {"a": 3.994, "c": 8.902}, "sites": [["La", "1a", 0, 0, 0], ["Bi", "1b", 0.5, 0.5, 0.2795], ["Cu", "2c", 0.5, 0, 0.6483], ["O", "2c", 0.5, 0, 0.1498], ["Se", "1a", 0, 0, 0.4843], ["Se", "1b", 0.5, 0.5, 0.8223]], "relaxed_in": "r²SCAN", "starting_structure": "a calculated one from the Open Quantum Materials Database"}, "values": {"electronic_permittivity": null, "refractive_index": null, "principal_refractive_indices": null, "birefringence": null, "reflectance_below_the_gap": null, "electronic_polarisability_Å3_per_formula_unit": null, "electronic_permittivity_tensor": null, "born_charges_e": null}, "ground_state": {"method": "r²SCAN", "program": "dft", "energy_above_hull_meV_per_atom": 8, "magnetic_order": "none"}, "notes_on_the_results": {"notes": ["The numbers that follow are only as calculated, and are too unsure to count as results. The response to a field didn't converge with the k-points of our usual mesh, and no finer one was run.", "Electronic permittivity ε∞, with the ions held: 8.57 in the plane of a and b and 7.46 along c, with a mean of 8.20. Well below the gap and above the vibrations, the mean gives a refractive index of 2.864, and the birefringence is 0.196, with the lower index for a field along c.", "Born charges in e, as means over directions: La +4.75 (principal values +4.36, +4.36 and +5.54), Bi +5.64 (principal values +4.64, +6.14 and +6.14), Cu +0.99 (principal values +0.75, +0.99 and +1.22), O −3.56 (principal values −4.23, −3.60 and −2.84), Se1 −2.69 (principal values −2.90, −2.90 and −2.27), Se2 −2.56 (principal values −2.74, −2.74 and −2.22).", "Where the gap without exact exchange is narrow or closed, as it is here, HSE06's electronic permittivity can be far off.", "Spin–orbit coupling more than halves the gap in r²SCAN, so these values, which leave it out, may be far off."]}, "run_times": {"this_property": ["HSE06 single point (8 atoms, 64 k-points): 15 s on 16 vCPUs (Intel Xeon).", "HSE06 DFPT permittivity and Born charges with their ground state (8 atoms, 64 k-points): 9.4 min on 16 vCPUs (Intel Xeon).", "Together these used 2.6 vCPU-hours."]}}